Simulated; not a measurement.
{"property": "capture of carriers at a defect's level", "host": "tetragonal SrTiO₃", "formula": "SrTiO3", "space_group": "I4/mcm", "defect": "Cd on a site of Ti", "symbol": "Cd_Ti", "level": "(0/-1)", "series": ["Capture at the levels of Cd_Ti in tetragonal SrTiO₃", "Capture at the (0/-1) level of Cd_Ti in tetragonal SrTiO₃, alone and with a neighbouring defect", "Capture at the (0/-1) level of defects on a site of Ti in tetragonal SrTiO₃", "Capture at the (0/-1) level of Cd on a cation's site, in several hosts"], "method": "Every value is calculated by DFT, and not measured, in our plane-wave PAW DFT code. Each is under its method's name: the screened hybrid HSE06; DD-r²SCAN, which is r²SCAN with a share of 1/ε∞ = 0.177 of unscreened exact exchange; the middle-range hybrid HISS; or plain r²SCAN, whose gap is too narrow. The cell has 130 sites, on r²SCAN's lattice, with one mean-value k-point and smooth cutoffs centred on 510 eV (HSE06 and HISS) and 540 eV (DD-r²SCAN and r²SCAN). Each charge's start came from a search of many sites, shapes and spins in r²SCAN and HSE06. HSE06 relaxed those starts. To find two states that a downhill path joins, one charge's structure is then given the other charge and relaxed. Each method relaxed both states at those spins, and followed each along the line through the minima, with closed shells kept unpolarised. Lower electronic states were searched for at both minima's structures, and not at the other points. The points take a looser SCF tolerance than the default, which moved a test's energy by under 0.2 meV. Where the carrier leaves its orbital on the defect, the difference of the two curves is extended as a straight line. Levels have Kumagai and Oba's correction (Phys. Rev. B 89, 195205), and count from that method's own band edges. The ions beyond the cell are added, as a second vibration that a point charge displaces, to the relaxation energies, Huang–Rhys factors, light, barriers and cross-sections. Cross-sections follow Alkauskas, Yan and Van de Walle (Phys. Rev. B 90, 075202), on each method's anharmonic curves. All take HSE06's electron–phonon coupling with the bands within 26 meV of the edge, uncorrected for the cell's charge, and a point charge's Sommerfeld factor at HSE06's harmonic mean mass. That analysis is by our own code. There is no spin–orbit coupling, dispersion term, vibrational entropy or narrowing of the gap by vibrations.", "lab_check": {"result": "This kind missed most of the marks that were set before it was compared with measurements. Only its levels passed. The figures are HSE06's, mostly for Si, Ge and GaN, and no gate oxide or silicon nitride was checked.", "levels": "Passed in HSE06 and DD-r²SCAN, and missed in the other two. 55 of 57 were found, and missed by 0.13 eV on average (10% of the gap), and by up to 0.67. DD-r²SCAN's missed by 0.13, HISS's by 0.18 and r²SCAN's by 0.28. Differences within a host missed by 0.14 eV, which is 90% of their mean size, though those over 0.2 eV had the right sign in 93% of pairs. The only three in oxides (Ga₂O₃ and ZnO) were all about 0.4 eV too shallow (34 to 71% of their depth). HSE06's gaps of GaN and AlN are 8% too narrow, and the other hybrids' 5 to 16% too wide. Oxides' gaps may be further off.", "relaxation_energies": "Missed. 20 were too large by 0.17 eV on average (53% of the measured mean), as an offset and not a factor, and the other hybrids' were larger still. In GaN about 0.07 eV of that comes from how the measured ones are defined. Changes within a host were good to 28%, and those over 0.1 eV had the right sign in 96% of pairs. Ten phonon energies were 37% too low, largely as they leave out the ions beyond the cell.", "light": "Missed. All 16 energies were too low, by 0.45 eV on average (17%; DD-r²SCAN's missed by 12% and HISS's by 11%) and by up to 1.3 in ZnO, though changes over 0.2 eV within a host all had the right sign. Ten widths in GaN were within 11% on average, but their order was unreliable.", "cross_sections": "Missed badly. 30 of 44 got a value. The 16 that release under three times their relaxation energy were off by a median factor of 10, and by up to 10⁵. The other 14 were off by a median factor of about 6,000, and by up to 10¹⁰ or more, nearly all too low, as were all 7 at attractive centres.", "barriers": "Missed. The cross-sections' own had a value for only 11, which missed by 0.02 eV on average, or as much as their size. Of the 16 classical barriers on the curves, 8 were under 0.1 eV, and the rest were 0.12 to 2.3 eV. So a high barrier or a small cross-section here doesn't show that the real capture is slow."}, "known_error": "A random sample, of 69 levels of 25 defects, was repeated in HSE06 in a cell about twice as large, at one k-point. In gaps over 2 eV the levels moved by 0.3% of the gap on average, the relaxation energies by 1.5% of their mean and the barriers by 5% of theirs. In narrower gaps those were 1.3%, 7% and 27%, the last mostly in a few cases. Cross-sections typically moved under twofold, but at worst by over 10⁵ (in Ge). By the later, fuller set of those repeats, about one in nine distances between the minima, and one in seven Huang–Rhys factors, moved by 10% or more. Searching 26 crossings in all coordinates changed their barriers by about 20% of their mean, and lowered 5 by over 0.1 eV. In a small cell, VASP's HSE06 repeated 172 sums of the two relaxation energies to 0.3% of their mean in the wider gaps, and to 0.5% in the narrower. In one more it ended in another electronic state, and was 55% higher. A barrier that rests on an extended curve is rough. Searching 47 defects again, with three times the random moves, found a state that was over 0.1 eV lower at 5 of their 154 stable charges (3%), all in oxides.", "definitions": "Q is the mass-weighted distance along the straight line from the higher charge's minimum (x = 0) to the lower's (x = 1). A charge's relaxation energy is its energy at the other's structure above its own minimum. Its phonon energy is from the cell's curvature along Q about that minimum, and its Huang–Rhys factor counts the phonons in its relaxation. A barrier on the curves is the least classical energy at which the two states meet, with the carrier at its band's edge. Tunnelling or a crossing off the line can make a real activation energy far lower, and a repulsive centre's field adds to it. Marcus's is (released − λ)²/4λ, for the mean relaxation energy λ, where the two are within twofold. A capture is inverted if it releases more than the final charge's relaxation energy. Light's energies are vertical ones, between the level and that band's edge. They're given where they lie in the gap and both charges keep the carrier on the defect, and don't show that it glows. A width is at half height, for a Gaussian. It takes one vibration along the line for all those in the cell, and so is narrower than they would give wherever soft and stiff ones both take part. A cross-section is for direct capture by many phonons alone, into one final structure, and is the coefficient over √(3kT/m), with the density-of-states mass. It leaves out capture through excited or hydrogen-like states, other vibrations, Auger capture and light, so a real one can be far larger. The carrier is taken to be in its band, though many oxides trap holes by themselves. A host's atom between the sites, with an empty site beside it, has sometimes just swung aside by about 1 Å, with its bonds whole. A small v is a vacancy.", "notes_with_values_in_HSE06_unless_they_name_another_method": ["This host has a very soft polar vibration, so its values depend more than most on the cell and the lattice.", "Some of these results are doubtful; see the notes after them."], "band_gap_eV": {"HSE06": 3.35, "DD-r²SCAN": 3.75, "HISS": 4.06, "r²SCAN": 2.3}, "level_above_valence_band_eV": {"HSE06": 1.27, "DD-r²SCAN": 1.28, "HISS": 1.81, "r²SCAN": 0.24}, "distance_between_the_minima_u½Å": {"HSE06": 4.08, "DD-r²SCAN": 6.59, "HISS": 5.44, "r²SCAN": 4.86}, "longest_move_of_an_atom_Å": {"HSE06": 0.6, "DD-r²SCAN": 0.59, "HISS": 0.61, "r²SCAN": 0.7}, "part_of_each_relaxation_energy_from_ions_beyond_the_cell_eV": 0.31, "states": [{"charge": 0, "net_spin_μB": 0, "structure_in_HSE06": "One O lies between the sites, with 1 O at 1.46 Å, 1 Ti at 1.98 Å and 2 Sr at 2.40 to 2.44 Å. One Cd lies on a 6-fold site of Ti, with 6 O at 2.11 to 2.67 Å. A 6-fold site of O is empty, 1.21 Å from the O and 1.87 Å from the Cd. Those two atoms are 2.67 Å apart.", "relaxation_is_a_rough_one_from_an_extended_curve_in": "r²SCAN", "relaxation_energy_eV": {"HSE06": 2.12, "DD-r²SCAN": 1.99, "HISS": 2.88, "r²SCAN": 1.15}, "phonon_energy_meV": {"HSE06": 66, "DD-r²SCAN": 40, "HISS": 56, "r²SCAN": 58}, "Huang_Rhys_factor": {"HSE06": 31.0, "DD-r²SCAN": 45.0, "HISS": 50.0, "r²SCAN": 18.0}}, {"charge": -1, "net_spin_μB": 1, "structure_in_HSE06": "One Cd lies on a 6-fold site of Ti, with 6 O at 2.14 to 2.22 Å.", "relaxation_is_a_rough_one_from_an_extended_curve_in": "HSE06, DD-r²SCAN, HISS and r²SCAN", "relaxation_energy_eV": {"HSE06": 3.72, "DD-r²SCAN": 3.9, "HISS": 4.22, "r²SCAN": 3.35}, "phonon_energy_meV": {"HSE06": 33, "DD-r²SCAN": 22, "HISS": 26, "r²SCAN": 21}, "Huang_Rhys_factor": {"HSE06": 110.0, "DD-r²SCAN": 170.0, "HISS": 150.0, "r²SCAN": 150.0}}], "electron_capture": {"reaction": "Cd_Ti(0) + e⁻ → Cd_Ti(-1)", "centre": "neutral", "energy_released_eV": {"HSE06": 2.08, "DD-r²SCAN": 2.48, "HISS": 2.25, "r²SCAN": 2.06}, "barrier_rests_on_an_extended_curve_in": "DD-r²SCAN", "Marcus's_barrier_eV": {"HSE06": 0.06, "DD-r²SCAN": 0.02, "HISS": 0.12}, "no_cross_section": "No usable electron–phonon coupling was obtained."}, "hole_capture": {"reaction": "Cd_Ti(-1) + h⁺ → Cd_Ti(0)", "centre": "attractive", "energy_released_eV": {"HSE06": 1.27, "DD-r²SCAN": 1.28, "HISS": 1.81, "r²SCAN": 0.24}, "barrier_rests_on_an_extended_curve_in": "r²SCAN", "Marcus's_barrier_eV": {"HSE06": 0.23, "DD-r²SCAN": 0.24, "HISS": 0.21}, "no_cross_section": "No usable electron–phonon coupling was obtained."}, "agreement_between_methods": {"the_level_lies": {"in the gap's lower half": "HSE06, DD-r²SCAN, HISS and r²SCAN"}, "the_lower_barrier_on_the_curves_is": {"neither, within 0.05 eV or both too high": "HSE06 and HISS", "the electron's": "DD-r²SCAN and r²SCAN"}, "the_electron's_capture_is": {"not inverted": "HSE06, DD-r²SCAN, HISS and r²SCAN"}, "the_hole's_capture_is": {"not inverted": "HSE06, DD-r²SCAN, HISS and r²SCAN"}, "range_of_λ_among_the_hybrids_as_percent_of_its_mean": 20}, "atoms_in_HSE06": {"orbital_that_takes_the_carrier": "By Löwdin's projections at x = 0.5 and one k-point, which can make like atoms differ, it has 42% on O2 (mostly p) and 39% on O1 (mostly p), and 2% on the half of the atoms that is furthest from the defect.", "bonds_and_near_distances_that_change_most_Å_from_0_to_-1": ["O2–O1 1.462 → 2.243", "Sr3–O1 3.747 → 3.224", "O1–Cd1 2.668 → 2.218", "O2–Sr6 2.993 → 2.804", "O2–Sr5 2.816 → 2.640", "Sr4–O4 2.787 → 2.616"], "columns": "atom | place at x = 0, in Å from the defect's middle | move to x = 1, in Å | moments at x = 0 and 1, in μB | Bader charges likewise", "nearest_atoms": ["Cd1 | 0.24 0.26 -1.44 | 0.00 0.01 -0.02 | 0.00 0.03 | 1.32 1.35", "O1 | -0.47 -0.53 1.01 | 0.38 0.34 -0.32 | 0.00 0.39 | -0.74 -1.11", "O2 | -0.96 -1.11 2.26 | -0.06 -0.04 0.23 | 0.00 0.48 | -0.77 -1.09", "Ti1 | 0.37 0.45 2.51 | -0.07 -0.07 -0.05 | 0.00 -0.02 | 2.33 2.38", "O3 | -1.11 1.89 -1.36 | 0.05 0.08 -0.09 | 0.00 0.01 | -1.30 -1.30", "O4 | 1.66 -1.31 -1.38 | -0.01 -0.04 -0.20 | 0.00 0.01 | -1.30 -1.29", "O5 | -1.32 -1.16 -1.79 | -0.03 0.01 -0.05 | 0.00 0.00 | -1.28 -1.28", "O6 | 1.86 1.67 -1.23 | 0.05 -0.03 -0.03 | 0.00 0.01 | -1.29 -1.29", "O7 | 0.43 0.46 -3.64 | -0.02 0.05 -0.01 | 0.00 0.00 | -1.30 -1.29", "Sr1 | 0.30 -2.72 0.40 | -0.04 0.13 0.05 | 0.00 0.00 | 1.63 1.63", "Sr2 | -2.69 0.31 0.42 | 0.13 -0.04 0.06 | 0.00 0.00 | 1.63 1.63", "O8 | 1.61 1.68 2.01 | -0.02 0.00 0.09 | 0.00 0.01 | -1.33 -1.35", "O9 | -1.08 1.66 2.33 | -0.05 -0.01 0.02 | 0.00 0.00 | -1.35 -1.35", "O10 | 1.78 -1.01 2.35 | 0.01 -0.03 0.09 | 0.00 0.00 | -1.35 -1.35", "Sr3 | 3.15 0.23 0.45 | -0.06 0.00 0.03 | 0.00 0.00 | 1.63 1.63", "Ti2 | -2.62 -2.56 2.35 | 0.04 0.03 0.03 | 0.00 0.00 | 2.38 2.39", "Sr4 | 0.21 -2.50 -3.45 | 0.01 0.00 -0.01 | 0.00 0.00 | 1.64 1.64", "Sr5 | 0.27 -2.50 4.37 | -0.01 0.01 -0.01 | 0.00 0.01 | 1.64 1.64", "Sr6 | -2.55 0.29 4.38 | 0.01 -0.01 -0.01 | 0.00 0.00 | 1.64 1.64", "O11 | -2.41 -2.44 4.22 | -0.07 -0.09 0.04 | 0.00 0.05 | -1.36 -1.34"]}, "curves_in_HSE06": {"columns": "x | Q in u½Å | the cell's energy in eV above its own minimum, of Cd_Ti(0) | of Cd_Ti(-1). Brackets mark a point that the curve leaves out, as one charge's electrons are changing their state there or before it, and a dash one that wasn't obtained.", "points": ["-0.42 | -1.73 | 2.661 | (5.068)", "-0.33 | -1.37 | 1.450 | (3.862)", "-0.24 | -0.97 | 0.634 | (3.052)", "-0.16 | -0.64 | 0.245 | (2.669)", "0.00 | 0.00 | 0.000 | (2.432)", "0.17 | 0.68 | 0.177 | 2.312", "0.33 | 1.36 | 0.565 | 1.364", "0.50 | 2.04 | 1.003 | 0.687", "0.67 | 2.72 | 1.382 | 0.276", "0.83 | 3.40 | 1.650 | 0.063", "1.00 | 4.08 | 1.812 | 0.000", "1.24 | 5.07 | (1.949) | 0.117", "1.56 | 6.35 | (2.212) | 0.557", "1.94 | 7.89 | (3.008) | 1.406", "2.25 | 9.19 | – | 2.760"]}, "host_crystal": {"primitive_cell_Å": ["-5.5178 0.0000 0.0000", "0.0000 -5.5178 0.0000", "2.7589 2.7589 3.9129"], "supercell_matrix": [[-2, 1, 0], [-1, -1, 1], [2, 1, 3]], "nearest_image_Å": 12.3, "means_over_directions_in_r²SCAN": {"optical_permittivity": 5.65, "static_permittivity": 335.0, "mean_longitudinal_optical_phonon_meV": 91}, "masses_of_one_band_and_valley_in_HSE06": {"electron": {"density_of_states": 1.0, "harmonic_mean": 0.59}, "hole": {"density_of_states": 3.2, "harmonic_mean": 1.2}}}, "notes_on_the_results": {"notes_with_values_in_HSE06_unless_they_name_another_method": ["At the other charge's structure Cd_Ti(0) has a lower electronic state than the one whose values are given: by 0.42 eV in HSE06 (net spin 2 μB), 0.48 eV in DD-r²SCAN (net spin 2 μB) and 0.64 eV in HISS (net spin 2 μB).", "Cd_Ti(-1) is never the lowest charge (a negative U), by at least 0.40 eV: 0 and -2 are equal at 0.87 eV from the valence band's edge.", "In HSE06, HISS and r²SCAN an atom moves by over 0.6 Å, so one straight vibration describes the change only roughly.", "In DD-r²SCAN an atom ended over 0.25 Å from its start, so the values are for another structure than HSE06's.", "In the search for starts, HSE06's perfect cell of this host gained energy by distorting, and a defect's two charges may take unequal parts of that gain."]}, "run_times": ["HSE06 relaxation and search for lower electronic states in our DFT code, 3 runs (130 atoms): 24 to 30 s each on one H100.", "HSE06 in our DFT code: both charges' relaxations, the points of both curves, and the searches for lower electronic states (130 atoms): 222 s on one H100.", "HSE06 relaxation of the perfect supercell, and band edges in the primitive cell, in our DFT code (130 atoms): 22 s on one H100.", "DD-r²SCAN in our DFT code: both charges' relaxations, the points of both curves, and the searches for lower electronic states (130 atoms): 272 s on one H100.", "DD-r²SCAN relaxation of the perfect supercell, and band edges in the primitive cell, in our DFT code (130 atoms): 32 s on one H100.", "HISS in our DFT code: both charges' relaxations, the points of both curves, and the searches for lower electronic states (130 atoms): 349 s on one H100.", "HISS relaxation of the perfect supercell, and band edges in the primitive cell, in our DFT code (130 atoms): 38 s on one H100.", "r²SCAN in our DFT code: both charges' relaxations, the points of both curves, and the searches for lower electronic states (130 atoms): 859 s on 32 vCPUs (AMD EPYC 9755).", "r²SCAN relaxation of the perfect supercell, and band edges in the primitive cell, in our DFT code (130 atoms): 18 s on 32 vCPUs (Intel Xeon)."]}